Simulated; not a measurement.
{"formula": "SrMgF4", "space_group": "Cmc2_1", "property": "electric field gradients and quadrupole couplings", "method": {"name": "r²SCAN", "program": "dft", "known_error": "In our tests on 74 crystals, 83 quadrupole couplings of various elements lay typically 10% from the measured ones, and within 25% four times in five, though small ones can be far off."}, "notes": ["The gradients are for atoms at rest. Vzz is the tensor's principal value of largest size. A coupling is the size of eQVzz/h, for the isotope's tabulated quadrupole moment Q (Stone, IAEA, INDC(NDS)-0833, 2021). A site's number counts its element's sites in the structure's order.", "The remaining notes are on the crystal's structure and ground state.", "The gap of a halide in r²SCAN is typically 25 to 35% too narrow, by our tests."], "structure": {"cell": {"a": 3.943, "b": 14.401, "c": 5.61}, "sites": [["Sr", "4a", 0, 0.1578, 0], ["Mg", "4a", 0, 0.4156, 0.0533], ["F", "4a", 0, 0.0844, 0.5745], ["F", "4a", 0, 0.2983, 0.2458], ["F", "4a", 0, 0.3383, 0.7685], ["F", "4a", 0, 0.4658, 0.3891]], "relaxed_in": "r²SCAN", "starting_structure": "a measured one from the Crystallography Open Database"}, "values": {"sites": {"Sr": {"Vzz_1e21_V_per_m2": 8.78, "asymmetry": 0.23, "isotope": "87Sr", "quadrupole_coupling_size_MHz": 64.7, "highest_NQR_line_MHz": 10.7}, "Mg": {"Vzz_1e21_V_per_m2": -0.168, "asymmetry": 0.26, "Vzz_axis": "towards a neighbouring F", "isotope": "25Mg", "quadrupole_coupling_size_MHz": 0.81, "highest_NQR_line_MHz": 0.24}, "F1": {"Vzz_1e21_V_per_m2": 3.64, "asymmetry": 0.52}, "F2": {"Vzz_1e21_V_per_m2": 1.08, "asymmetry": 0.07}, "F3": {"Vzz_1e21_V_per_m2": 1.95, "asymmetry": 0.31}, "F4": {"Vzz_1e21_V_per_m2": 2.71, "asymmetry": 0.1}}}, "ground_state": {"method": "r²SCAN", "program": "dft", "energy_above_hull_meV_per_atom": 18, "magnetic_order": "none"}, "run_times": {"this_property": ["r²SCAN single point with electric field gradients (12 atoms, 240 k-points): 13 s on 4 vCPUs (Intel Xeon)."]}}